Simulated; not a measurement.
{"formula": "Ge4Te3Se", "space_group": "P2/c", "property": "surface energy and band edges", "of": {"face": "(1 0 -1)", "termination": "Ge4Te3Se, with Ge4Te3Se at 2.94 Å beneath it as cut"}, "method": {"name": "r²SCAN+rVV10 on a slab, with HSE06 for the band edges that are marked so", "program": "dft", "known_error": "In our tests on ten faces, ionisation energies were on average 0.4 eV off in HSE06 and 0.8 in r²SCAN, and up to 1.1 and 1.7 too low (MgO), and seven faces' affinities 0.3 and 0.4 eV off on average, and up to 0.9 and 1.2; the surface energy is untested."}, "notes": ["The cut breaks 8.5 Ge–Te (2.95 to 2.98 Å) and 2.8 Ge–Se (2.91 Å) bonds per nm², for the two new faces together.", "The slab is bare and stoichiometric. A learned potential (PET-OMat) chose its cut and starting positions, from which r²SCAN+rVV10 relaxed it, with its middle held. A reconstruction may have been missed.", "The values leave out spin–orbit coupling."], "caution": "Some of these results are doubtful; see the notes after them.", "values": {"surface_energy_J_per_m2": null, "ionisation_energy_eV": 4.16, "electron_affinity_eV": 3.84, "ionisation_energy_hse06_eV": 4.22, "electron_affinity_hse06_eV": 3.63, "gap_at_face_eV": 0.32, "tensile_surface_stress_averaged_over_directions_N_per_m": -0.3, "outer_atoms_move_out_from_slab_middle_A": {"Ge": -0.16, "Te": 0.06, "Se": -0.12}}, "structure": {"cell": {"a": 7.178, "b": 8.523, "c": 7.197, "beta": 109.95}, "sites": [["Ge", "4g", 0.2473, 0.1483, 0.4917], ["Ge", "4g", 0.2679, 0.3413, 0.0157], ["Te", "2e", 0, 0.3722, 0.25], ["Te", "2e", 0, 0.8774, 0.25], ["Te", "2f", 0.5, 0.6231, 0.25], ["Se", "2f", 0.5, 0.1377, 0.25]], "relaxed_in": "r²SCAN+rVV10", "starting_structure": "a calculated one from the Alexandria database", "slab": {"atoms": 48, "thickness_A": 17.7, "surface_cell": {"a": 8.25, "b": 8.52, "gamma": 90.0}}}, "ground_state": {"method": "r²SCAN+rVV10", "program": "dft", "energy_above_hull_meV_per_atom": 60, "magnetic_order": "none"}, "notes_on_the_results": {"notes": ["Relaxed in a learned potential, the crystal would itself distort in this face's cell. That may have lowered the surface energy by up to 0.03 J/m², so it isn't given as a value. The slab's free planes may have distorted too, so its other values are less sure.", "The surface energy isn't converged with thickness: a thinner slab gives 0.35 J/m².", "The remaining notes are on the crystal's structure and ground state.", "In r²SCAN+rVV10, a gap as narrow as this crystal's is often half the real one, or less."]}, "run_times": {"this_property": ["The learned potential PET-OMat, first guess at the structure, which DFT may not use (16 atoms): 11 s on 4 vCPUs (AMD EPYC).", "The learned potential PET-OMat, screening and relaxations of candidate slabs, 4 runs (at most 128 atoms): from 43 s (1 face) to 6.1 min (15 faces) on 16 vCPUs, summing to 9.3 min.", "r²SCAN+rVV10 relaxation in a fixed cell, 2 runs (16 k-points, cell with vacuum, 5 steps): 4 s (32 atoms) and 6 s (48 atoms) on one H100 GPU.", "r²SCAN+rVV10 relaxation in a fixed cell, 6 runs (cell with vacuum): from 17 s (32 atoms, 9 k-points, 5 steps) to 39 s (48 atoms, 12 k-points, 5 steps) on 16 vCPUs, summing to 3.2 min.", "r²SCAN+rVV10 single point, 10 runs: from 7 s (32 atoms, 9 k-points, cell with vacuum) to 45 s (48 atoms, 16 k-points, cell with vacuum) on 16 vCPUs, summing to 3.5 min.", "r²SCAN+rVV10 single point, 5 runs: from 28 s (16 atoms, 4×4×4 k-mesh) to 64 s (48 atoms, 16 k-points, cell with vacuum) on 4 vCPUs, summing to 3.7 min.", "r²SCAN+rVV10 single point with band energies, 4 runs (48 atoms, 16 k-points, bands at 20 k-points, cell with vacuum): 43 to 79 s each on 16 vCPUs, summing to 4.3 min.", "r²SCAN+rVV10 single point with band energies, 2 runs (16 atoms, bands at 1 k-point): 18 s (48 k-points) and 19 s (40 k-points) on 4 vCPUs (Intel Xeon 6975P-C).", "HSE06 single point with band energies (16 atoms, 40 k-points, bands at 8 k-points): 59 s on 32 vCPUs (Intel Xeon).", "HSE06 single point, 4 runs (32 atoms, cell with vacuum): from 56 s (4 k-points) to 2.5 min (9 k-points) on 16 vCPUs, summing to 6.5 min.", "Together these used 8.0 vCPU-hours and 10 s of an H100.", "These runs were for 4 cuts of its faces together."]}}